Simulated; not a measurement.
{"formula": "CsGa3(SeO3)2F6", "space_group": "P6_3mc", "property": "lattice thermal conductivity", "of": {"temperature_K": 300}, "method": {"name": "the phonons' Boltzmann equation with three-phonon, four-phonon and isotope scattering, and wave-like tunnelling between branches, on forces from r²SCAN", "program": "The DFT code, phono3py 4.13 and FourPhonon 1.3, with our own scripts for the force constants", "known_error": "In our test of r²SCAN near 300 K on 44 crystals that are bonded in three dimensions, it lay typically 13% above single crystals' measured values and 50% above polycrystals', and one in ten was off by a factor of 2."}, "notes": ["The conductivity is a mean over directions, for the perfect lattice as it is at 0 K, whether or not that survives to this temperature.", "The force constants were fitted to the forces in 40 randomly displaced supercells, with Born charges found by perturbation theory with r²SCAN.", "The strongest bonds set the cubic forces' share, which says little of a loosely held atom.", "The carriers' medians are weighted by the heat that each mode carries, and that of the free path needn't be the product of the other two. These medians follow whichever modes still carry the heat, so more scattering can raise them.", "The carriers' speed along a direction is only its part that way, and the figures that name no direction are of the mean.", "Branches are counted from the lowest at each wavevector.", "The phonons' mesh has 147 wavevectors, and a listed mode's share of the heat is that of all its equivalent wavevectors together. The modes nearest Γ also stand for the longer waves that the mesh misses, so their shares, and those of the lowest frequencies, depend on the mesh.", "Tunnelling between branches is in the conductivity, and is left out of the shares of the heat and of the medians.", "An element's sites are numbered in the order in which the structure lists them.", "Wavevectors q are in the reciprocal axes of the conventional cell.", "The remaining notes are on the crystal's structure and ground state.", "The gap in r²SCAN is typically 20 to 30% too narrow, by our tests."], "values": {"conductivity_W_per_m_K": 2.4, "conductivity_by_axis_W_per_m_K": {"a": 3.0, "b": 3.0, "c": 1.2}, "isotopically_pure_conductivity_W_per_m_K": 2.4, "conductivity_in_100_nm_grains_W_per_m_K": 1.8, "conductivity_by_axis_within_one_100_nm_grain_W_per_m_K": {"a": 2.3, "b": 2.3, "c": 0.83}, "frequency_below_which_heat_is_carried_in_100_nm_grains_cm-1": {"50%": 47, "90%": 275}, "percent_of_heat_by_the_lowest_three_branches_in_100_nm_grains": 40, "lattice_thermal_diffusivity_mm2_per_s": 1.1, "isochoric_heat_capacity_MJ_per_m3_K": 2.2, "heat_carriers": {"median_free_path_nm": 30, "median_speed_km_per_s": 1.9, "median_lifetime_ps": 15, "percent_of_heat_capacity_that_carries_half_the_heat": 0.81}, "heat_carriers_along_the_best_direction": {"median_speed_km_per_s": 1.6, "median_lifetime_ps": 14, "percent_of_heat_capacity_that_carries_half_the_heat": 0.75}, "heat_carriers_along_the_worst_direction": {"median_speed_km_per_s": 1.3, "median_lifetime_ps": 21, "percent_of_heat_capacity_that_carries_half_the_heat": 0.29}, "frequency_below_which_heat_is_carried_cm-1": {"50%": 43, "90%": 239}, "percent_of_heat_by_frequency_cm-1": {"0 to 50": 62, "50 to 100": 18, "100 to 150": 7, "150 to 200": 2, "200 to 250": 2, "250 to 300": 4, "300 to 350": 3, "over 350": 3}, "percent_of_heat_by_branch": {"1": 16, "2": 18, "3": 15, "4": 3, "5": 10, "6": 1, "7 to 108": 37}, "modes_that_carry_the_most_heat": [{"branch": 3, "at": "q = (1/7, 0, 0)", "equivalent_wavevectors": 6, "frequency_cm-1": 38, "speed_km_per_s": 4.1, "lifetime_ps": 22, "percent_of_heat": 9.2}, {"branch": 5, "at": "q = (1/7, 0, 1/3)", "equivalent_wavevectors": 12, "frequency_cm-1": 43, "speed_km_per_s": 3.4, "lifetime_ps": 15, "percent_of_heat": 9.1}, {"branch": 2, "at": "q = (1/7, 0, 1/3)", "equivalent_wavevectors": 12, "frequency_cm-1": 28, "speed_km_per_s": 2.2, "lifetime_ps": 27, "percent_of_heat": 6.7}, {"branch": 2, "at": "q = (1/7, 0, 0)", "equivalent_wavevectors": 6, "frequency_cm-1": 23, "speed_km_per_s": 2.5, "lifetime_ps": 42, "percent_of_heat": 6.7}, {"branch": 1, "at": "q = (1/7, 0, 1/3)", "equivalent_wavevectors": 12, "frequency_cm-1": 25, "speed_km_per_s": 1.9, "lifetime_ps": 27, "percent_of_heat": 4.7}, {"branch": 3, "at": "q = (0, 0, 1/3)", "equivalent_wavevectors": 2, "frequency_cm-1": 26, "speed_km_per_s": 2.6, "lifetime_ps": 32, "percent_of_heat": 2.6}, {"branch": 1, "at": "q = (1/7, 1/7, 1/3)", "equivalent_wavevectors": 12, "frequency_cm-1": 31, "speed_km_per_s": 1.6, "lifetime_ps": 21, "percent_of_heat": 2.1}, {"branch": 1, "at": "q = (1/7, 0, 0)", "equivalent_wavevectors": 6, "frequency_cm-1": 14, "speed_km_per_s": 1.9, "lifetime_ps": 20, "percent_of_heat": 1.9}], "heat_capacity_weighted_anharmonic_linewidth_percent_of_frequency": 2.3, "cubic_forces_at_classical_thermal_displacements_percent_of_harmonic": 16, "four_phonon_percent_of_heat_carrying_phonons_scattering": 13, "tunnelling_percent_of_conductivity": 13}, "structure": {"cell": {"a": 7.209, "c": 11.925}, "sites": [["Cs", "2b", "1/3", "2/3", 0.0001], ["Ga", "6c", 0.1663, 0.8337, 0.3061], ["Se", "2a", 0, 0, 0.094], ["Se", "2b", "1/3", "2/3", 0.5197], ["O", "6c", 0.1239, 0.8761, 0.1544], ["O", "6c", 0.2094, 0.7906, 0.4602], ["F", "6c", 0.1269, 0.8731, 0.8456], ["F", "6c", 0.4598, 0.5402, 0.2705]], "relaxed_in": "r²SCAN", "starting_structure": "a measured one from the Crystallography Open Database"}, "ground_state": {"method": "r²SCAN", "program": "dft", "energy_above_hull_meV_per_atom": 0, "magnetic_order": "none"}, "notes_on_the_results": {"notes": ["The conductivity would be 16% higher without four-phonon scattering, and unchanged in the relaxation-time approximation.", "Our own correction for the longest sound waves, which phono3py's mesh samples poorly, gives 14% of the conductivity.", "The grains' walls are taken to scatter every phonon. The conductivity in grains includes 0.32 W/(m K) of tunnelling, which was calculated again with the walls' scattering added to the modes' widths. The values by axis within one grain include tunnelling.", "Tunnelling isn't calculated again for the mean values without four-phonon scattering and with one isotope of each element, but is held at 0.32 W/(m K).", "By the fitted force constants, the lowest optical mode at Γ is 41 cm⁻¹, moving the atoms mostly perpendicular to c, with 39% of its kinetic energy on Ga, 23% on Se (13% on Se2 and 10% on Se1), 22% on F (11% on F2 and 10% on F1) and 15% on O; and the lowest mode of the waves that double the cell, at A, is 25 cm⁻¹, moving the atoms mostly perpendicular to c, with 31% of its kinetic energy on Ga, 21% on Se (11% on Se2 and 10% on Se1), 18% on Cs, 17% on F and 13% on O. Under 40 cm⁻¹ the fit can be off by tens of cm⁻¹, and can hide a weak instability. A mode can be low because its atoms are heavy, so these shares needn't show which atom is held most loosely.", "A separate calculation of its harmonic spectrum, by frozen waves, found no imaginary mode at its own wavevectors."]}, "run_times": {"this_property": ["Drawing of randomly displaced supercells: 3 s on 4 vCPUs (AMD EPYC).", "r²SCAN single point, 42 runs: from 9 s (108 atoms, 2 k-points) to 41 s (180 atoms, 4 k-points) on 16 vCPUs (AMD EPYC), summing to 13 min.", "r²SCAN single point, 2 runs (108 atoms, 1 k-point): 29 s each on 4 vCPUs (AMD EPYC).", "r²SCAN DFPT permittivity and Born charges with their ground state (36 atoms, 32 k-points, further k-points of its own for the field's response): 24 s on 16 vCPUs (AMD EPYC).", "phono3py and FourPhonon, phonon Boltzmann transport with three-phonon scattering and randomly sampled four-phonon processes, after a fit of force constants to given forces (36 atoms, 147 three-phonon q-points): 4.4 min on 16 vCPUs (AMD EPYC).", "Together these used 4.9 vCPU-hours."]}}